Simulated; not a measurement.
{"formula": "Rb2S5", "space_group": "P2_12_12_1", "property": "refractive index and optical absorption", "method": {"name": "r²SCAN+rVV10 by independent particles, moved to HSE06's gap, without excitons, local fields, phonons or spin–orbit coupling", "program": "dft", "known_error": "In our tests on 54 crystals with direct gaps over 1.2 eV, it missed the refractive index measured below the gap by 3% on average, while Abbe numbers were about a quarter too high, and absorption near the edge was often only half the measured."}, "notes": ["Local fields, which are strong in a molecule or a molecular ion, would lower the index most along its bonds, and can halve the birefringence.", "The onsets share the error of HSE06's gap. In our tests on 150 semiconductors to which it gave 1 to 4 eV, HSE06 missed the measured gap by 0.3 eV on average, and was up to about 1 eV too narrow in ionic ones.", "Coordinates of k are in the reciprocal axes of the conventional cell.", "The remaining notes are on the crystal's structure and ground state.", "The gap in r²SCAN+rVV10 is typically 20 to 30% too narrow, by our tests."], "caution": "The crystal's structure or ground state is in some doubt; see the notes after the results.", "values": {"refractive_index_at_long_wavelengths": 2.08, "electronic_permittivity": 4.32, "refractive_index_at_589_nm": 2.2, "refractive_index_at_589_nm_by_polarisation": {"along a": 2.29, "along b": 2.16, "along c": 2.16}, "birefringence_at_long_wavelengths": 0.101, "birefringence_at_589_nm": 0.128, "abbe_number": 8.7, "onset_of_direct_absorption_at_1_per_μm_eV": 2.81, "onset_above_band_gap_eV": 0.09, "onset_of_direct_absorption_at_10_per_μm_eV": 3.13, "direct_absorption_at_589_nm_per_μm": 0, "efficiency_of_an_ideal_solar_cell_0.5_μm_thick_by_direct_absorption_percent": 6.6}, "structure": {"cell": {"a": 6.55, "b": 6.832, "c": 17.377}, "sites": [["Rb", "4a", 0.0782, 0.2528, 0.1609], ["Rb", "4a", 0.1113, 0.419, 0.5151], ["S", "4a", 0.0499, 0.7564, 0.1574], ["S", "4a", 0.0584, 0.6123, 0.8043], ["S", "4a", 0.071, 0.3705, 0.8771], ["S", "4a", 0.0883, 0.9211, 0.5233], ["S", "4a", 0.2499, 0.8287, 0.8487]], "relaxed_in": "r²SCAN+rVV10", "starting_structure": "a calculated one from the Materials Project"}, "ground_state": {"method": "r²SCAN+rVV10", "program": "dft", "energy_above_hull_meV_per_atom": 0, "magnetic_order": "none"}, "notes_on_the_results": {"notes": ["Every transition is moved up by 0.78 eV, which makes the least direct gap 2.80 eV, as in HSE06. The band gap in HSE06 is 2.73 eV, and without phonons nothing is absorbed between the two.", "The transition across r²SCAN+rVV10's least direct gap, at a point near k = (0.08, 0, 0), is weak: its Kane energy 2|p|²/m is 0.09 eV, as a mean over polarisations (0.27 along a, 0.00 along b and 0.00 along c). The first transition at that point whose mean Kane energy is 1 eV or more lies 2.30 eV higher.", "The polarisations' onsets lie close together: their spread, from where one reaches 1 per μm to where all do, is 0.06 eV.", "Up to 10 eV, the mean ε₂, smoothed by 0.1 eV, has peaks of 2.4 at 3.4 eV, 2.9 at 5.1 eV, 5.2 at 8.2 eV and 7.4 at 9.2 eV.", "Sunlight (AM1.5G) offers 3.7 mA/cm² above the band gap of 2.73 eV, of which a film 500 nm thick on a mirror, with no reflection at its front, absorbs 3.0 by direct transitions. With only the radiative loss of a perfect absorber with that gap, a film's efficiency would be 6.6%.", "The remaining notes are on the crystal's structure and ground state.", "The crystal's relaxation moved far from the starting structure.", "Learned potentials relaxed some other structures of this formula and put them higher, and DFT didn't calculate them, so one may still be lower."]}, "run_times": {"this_property": ["HSE06 single point with band energies (28 atoms, 18 k-points, bands at 9 k-points): 49 s on 32 vCPUs (AMD EPYC).", "r²SCAN+rVV10 single point with independent-particle optics (28 atoms, 24 k-points, 234 bands, k·p interpolation between the k-points): 52 s on 16 vCPUs (AMD EPYC).", "r²SCAN+rVV10 single point with independent-particle optics (28 atoms, 24 k-points, 1 k-point for the optics, 51 empty bands): 37 s on 16 vCPUs (AMD EPYC).", "Together these used 50 vCPU-minutes."]}}